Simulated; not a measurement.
{"formula": "(H3O)Cr(H5O2)F5·2H2O", "space_group": "Pc", "property": "magnetic ground state among collinear orders", "method": {"name": "r²SCAN+U+rVV10 (U = 1 eV on Cr)", "program": "dft", "known_error": "On oxides and halides with a U in our tests, it told rightly whether a magnet has a net moment or is an antiferromagnet in 158 of 184, missed measured ordered moments by 0.3 μB on average, and gave an order to 10 of 11 that really have none. Its competing phases and elements may have used any of our builds. Put on one zero, their energies agreed within 0.13 meV per atom in nine of ten, but about one magnetic run in fifty ended in another state."}, "notes": ["The moments are spins alone, and a site's is that within a sphere whose radius is about 0.4 of its atom's shortest bond.", "In our tests on oxides, the gap in r²SCAN with a U missed measured ones by 0.5 eV on average, and was about as often too wide as too narrow."], "caution": "Some of these results are doubtful; see the notes after them.", "values": {"magnetic_order": "antiferromagnetic", "kind_of_order_is_decided_in_this_method": true, "net_moment_μB_per_formula_unit": 0.0, "site_moments_μB": {"Cr": [2.39, -2.39]}, "list_of_orders": [{"order": "the ground state's order (spins opposed in all of the Cr–Cr pairs at 3.83 Å, all at 6.74 Å and none at 7.83 Å)", "energy_meV_per_magnetic_atom": -17.3}, {"order": "spins opposed in all of the Cr–Cr pairs at 3.83 Å, none at 6.74 Å and none at 7.83 Å", "energy_meV_per_magnetic_atom": -17.3}, {"order": "spins opposed in all of the Cr–Cr pairs at 3.83 Å, all at 6.74 Å and all at 7.83 Å", "energy_meV_per_magnetic_atom": -17.3}, {"order": "spins opposed in all of the Cr–Cr pairs at 3.83 Å, none at 6.74 Å and all at 7.83 Å", "energy_meV_per_magnetic_atom": -17.3}, {"order": "parallel spins", "energy_meV_per_magnetic_atom": 0}]}, "structure": {"cell": {"a": 7.837, "b": 3.825, "c": 13.492, "beta": 108.3}, "sites": [["Cr", "2a", 0.0009, 0.0137, -0.0016], ["O", "2a", 0.1484, 0.3925, 0.7822], ["O", "2a", 0.4653, 0.3208, 0.1676], ["O", "2a", 0.4989, 0.3609, 0.5044], ["O", "2a", 0.5267, 0.3127, 0.8243], ["O", "2a", 0.846, 0.3941, 0.2139], ["H", "2a", 0.1686, 0.232, 0.7295], ["H", "2a", 0.1679, 0.2534, 0.847], ["H", "2a", 0.3437, 0.2112, 0.1516], ["H", "2a", 0.3943, 0.205, 0.4803], ["H", "2a", 0.4776, 0.4517, 0.1048], ["H", "2a", 0.4934, 0.4822, 0.2371], ["H", "2a", 0.5157, 0.4311, 0.8866], ["H", "2a", 0.6069, 0.2132, 0.523], ["H", "2a", 0.6476, 0.2095, 0.8432], ["H", "2a", 0.8302, 0.2512, 0.1502], ["H", "2a", 0.8314, 0.2331, 0.2684], ["H", "2a", 0.9967, 0.4964, 0.7478], ["F", "2a", 0.0023, 0.4855, 0.4994], ["F", "2a", 0.1676, 0.02, 0.1365], ["F", "2a", 0.2018, 0.0228, 0.9474], ["F", "2a", 0.8017, 0.0168, 0.0508], ["F", "2a", 0.8387, 0.0181, 0.8608]], "relaxed_in": "r²SCAN+U+rVV10 (U = 1 eV on Cr)", "starting_structure": "a guess, made by putting other elements into another crystal's structure, and relaxing or resizing it with learned potentials"}, "ground_state": {"method": "r²SCAN+U+rVV10", "program": "dft", "energy_above_hull_meV_per_atom": 3}, "notes_on_the_results": {"notes": ["By their coarse meshes of k-points, the list's energies can be several meV off.", "Spins are opposed in all of the Cr–Cr pairs at 3.82 Å. The spins form alternating (012) layers, 3.3 Å apart. The pairs that F bridges at over 140° are Cr–F–Cr at 3.82 Å (179°), all opposed.", "This is the lowest state found from 13 collinear starts. The list's distances and energies, per Cr, are from rougher runs with fewer k-points, on the structure relaxed from parallel spins. With the two compared states relaxed and with the full k-points, this state lies 17.6 meV per Cr below parallel spins. The list leaves out further states, from −17.3 up."]}}